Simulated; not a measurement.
{"formula": "Mn3O4", "space_group": "I4_1/amd", "property": "surface energy and band edges", "of": {"face": "(1 0 3)", "terminations": ["2 O (out of 3 O), with O at 0.17 Å beneath it as cut", "O (out of 3 O), with Mn at 0.62 Å beneath it as cut"]}, "method": {"name": "r²SCAN+U (U = 1.7 eV on Mn) on a slab", "program": "dft"}, "notes": ["The cut shares one plane's atoms unevenly between the two sides, and a face that ends in a whole plane can have very different values.", "The cut breaks 19.3 Mn–O (1.94 to 2.30 Å) bonds per nm², for the two new faces together.", "The slab's two sides differ, so its energy and stress are their means, and any pair of numbers is in the order of the terminations.", "The slab is bare and stoichiometric. A learned potential (PET-OMat) chose its cut and starting positions, from which r²SCAN+U relaxed it, with its middle held.", "The remaining notes are on the crystal's structure and ground state.", "In our tests on oxides, the gap in r²SCAN with a U missed measured ones by 0.5 eV on average, and was about as often too wide as too narrow.", "r²SCAN+U can choose the wrong magnetic order, or give one to a crystal that really has none."], "caution": "Some of these results are doubtful; see the notes after them.", "values": {"mean_surface_energy_J_per_m2": null, "ionisation_energy_eV": null, "electron_affinity_eV": null}, "structure": {"origin_choice": 2, "cell": {"a": 5.78, "c": 9.478}, "sites": [["Mn", "4a", 0, 0.75, 0.125], ["Mn", "8d", 0, 0, 0.5], ["O", "16h", 0, 0.0277, 0.258]], "relaxed_in": "r²SCAN+U (U = 1.7 eV on Mn)", "starting_structure": "a measured one from the Crystallography Open Database", "slab": {"atoms": 84, "thickness_A": 16.6, "surface_cell": {"a": 5.78, "b": 10.27, "gamma": 105.9}}}, "ground_state": {"method": "r²SCAN+U", "program": "dft", "energy_above_hull_meV_per_atom": 0, "magnetic_order": "antiferromagnetic"}, "notes_on_the_results": {"notes": ["The slab, or the cell that it's set against, may not have kept the crystal's state of spins and orbitals, since the slab has under a quarter of that cell's gap. So its figures are unreliable, and none is given as a value.", "In the slab's middle, the orbitals that have a U started from the crystal's own filling. Near its faces they went on from a thinner slab's, which had started from that too. The free atoms were slightly shaken. Some or all of the outer Mn ions ended in another filling than the crystal's. The outer ions' other fillings weren't searched, and one may lie lower.", "The remaining notes are on the crystal's structure and ground state.", "In its magnetic order, a distortion strains the crystal by up to 0.5% and shifts atoms by up to 0.02 Å, which is averaged out in the structure that is given."], "on_the_method": {"known_error": "None applies, since it gives no value."}}, "run_times": {"this_property": ["The learned potential PET-OMat, first guess at the structure, which DFT may not use (14 atoms): 10 s on 4 vCPUs (AMD EPYC).", "The learned potential PET-OMat, screening and relaxations of candidate slabs, 3 runs (at most 96 atoms): from 46 s (1 face) to 4.5 min (12 faces) on 16 vCPUs (Intel Xeon), summing to 7.7 min.", "r²SCAN+U single point, 23 runs (spin-polarised): from 22 s (28 atoms, 54 k-points) to 13 min (84 atoms, 60 k-points, cell with vacuum) on 16 vCPUs (AMD EPYC), summing to 85 min.", "r²SCAN+U single point, 3 runs (14 atoms, spin-polarised): from 25 s (72 k-points) to 33 s (96 k-points) on 4 vCPUs (AMD EPYC), summing to 89 s.", "r²SCAN+U single point, 5 runs (spin-polarised, cell with vacuum): from 6.9 min (70 atoms, 81 k-points) to 24 min (140 atoms, 45 k-points) on 32 vCPUs (AMD EPYC), summing to 61 min.", "r²SCAN+U relaxation in a fixed cell, 13 runs (spin-polarised): from 20 s (14 atoms, 72 k-points, 5 steps) to 14 min (28 atoms, 720 k-points, 5 steps) on 16 vCPUs (AMD EPYC), summing to 54 min.", "r²SCAN+U relaxation in a fixed cell, 2 runs (spin-polarised, cell with vacuum, 6 steps): 7.2 min (84 atoms, 28 k-points) and 12 min (140 atoms, 18 k-points) on 32 vCPUs (AMD EPYC).", "r²SCAN+U single point with band energies, 2 runs (spin-polarised, cell with vacuum): 12 min (84 atoms, 60 k-points, bands at 22 k-points) and 12 min (140 atoms, 9 k-points, bands at 20 k-points) on 16 vCPUs (AMD EPYC).", "r²SCAN+U single point with band energies (14 atoms, 4×4×4 k-mesh, bands at 1 k-point, spin-polarised): 19 s on 4 vCPUs (AMD EPYC).", "r²SCAN+U single point with band energies (140 atoms, 45 k-points, bands at 17 k-points, spin-polarised, cell with vacuum): 19 min on 32 vCPUs (AMD EPYC).", "HSE06 single point with band energies (14 atoms, 4×4×4 k-mesh, bands at 3 k-points, spin-polarised): 72 s on 16 vCPUs (Intel Xeon).", "HSE06 single point (84 atoms, 4 k-points, spin-polarised, cell with vacuum): 2.1 h on 32 vCPUs (AMD EPYC).", "HSE06 single point, unfinished (84 atoms, 8 k-points, spin-polarised, cell with vacuum): 5.0 h on 32 vCPUs (AMD EPYC).", "HSE06 single point, unfinished (56 atoms, 8 k-points, spin-polarised, cell with vacuum): 10 h on 16 vCPUs (AMD EPYC).", "Together these used 485 vCPU-hours.", "These runs were for 7 cuts of its faces together."]}}